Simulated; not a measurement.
{"material": "amorphous Si₄₉B₃₆Ti₁₅ oxide", "family": "silicate glasses and oxynitrides", "design": {"base": "Si", "second": "B", "second_percent": 36, "third": "Ti", "third_percent": 15, "fourth": null, "fourth_percent": 0, "nitrogen": 0}, "nominal_atomic_percent": {"B": 12.77, "O": 64.54, "Si": 17.38, "Ti": 5.32}, "method": "One cell of this glass, which learned potentials quenched from the melt and DFT then relaxed. One cell's values scatter about the glass's. Springs kept the hot anions from pairing. So fast a quench leaves more disorder than a real glass has, and the composition may really crystallise or unmix. VASP then calculated the cells in r²SCAN+rVV10 at one k-point, without spin. A cell counts as relaxed if no force is over 0.15 eV/Å. A learned potential proposes how the ions follow a strain or a field, and directions in which it slides are pinned. That can leave one cell's modulus a fifth too high. The moduli are Voigt's averages, an upper bound. Neighbours are counted within 1.32 times the cation's usual distance to its three nearest anions, and their means are over the cations. The mean bond length averages each kind of bond's median. The formation energy is from the elements' crystals and molecules, whose runs had their own cutoff and k-meshes, with no correction. The electrons' responses are plain r²SCAN's. The spectrum is of independent electrons on a finer mesh, with the empty bands raised by HSE06's shift. Tauc's line is fitted where α is 30,000 to 200,000 per cm, and no gap is given where it ends well below the cells' lowest transitions. The index is at 633 nm, from ε∞ in a finite field, with that spectrum's dispersion.", "check_against_measurements": {"summary": "Against measurements on dense films and bulk glasses of oxides and oxynitrides, this method's mean error, and its root-mean-square error in a change, were: density 1% low and 5% (45 cases); Young's modulus 18% low and 21% (29 cases); index 1% high and 3% (34 cases); dielectric constant κ 3% low and 37% (76 cases); Tauc gap 13% low and 23% (31 cases, and 1 with no value). Over amorphous materials of all sorts, they were 1% high and 2% for 50 bond lengths, and 1% high and 13% for 53 coordination numbers. No formation energy or thermal conductivity was compared.", "properties": {"density": {"bar": "met", "least_change_taken_as_resolved": "12%"}, "Young's modulus": {"bar": "missed, with an error in a change of 21% (23% among films), against a bar of 11% and 64% for predicting no change", "least_change_taken_as_resolved": "26%"}, "refractive index": {"bar": "missed, with an error in a change of 4.1% among films, against a bar of 3.5% and 19% for predicting no change", "least_change_taken_as_resolved": "7%"}, "dielectric constant κ": {"bar": "missed, with an error in a change of 37% (45% among films), against a bar of 15% and 90% for predicting no change", "least_change_taken_as_resolved": "57%"}, "Tauc gap": {"bar": "missed, with an error in a change of 23%, against a bar of 9% and 39% for predicting no change", "least_change_taken_as_resolved": "26%"}, "mean bond length": {"bar": "missed, with an error in a change of 2.7% among films, against a bar of 2% and 22% for predicting no change", "least_change_taken_as_resolved": "4%"}, "mean coordination number": {"bar": "missed, with an error in a change of 13% (15% among films), against a bar of 10% and 69% for predicting no change", "least_change_taken_as_resolved": "17%"}}}, "atoms_in_the_cell": {"B": 12, "O": 64, "Si": 17, "Ti": 6}, "density_g_per_cm3": 2.365, "youngs_modulus_gpa": 58.996, "mean_coordination": 3.8, "mean_bond_length_angstrom": 1.596, "formation_energy_ev_per_atom": -2.87, "static_dielectric_constant": 5.099, "refractive_index": 1.6, "tauc_gap_ev": 5.054, "bulk_modulus_gpa": 36.616, "shear_modulus_gpa": 23.954, "electronic_dielectric_constant": 2.508, "hse06_gap_between_levels_at_gamma_ev": 4.933, "failures": [], "structure_from_the_learned_potential": {"cubic_cell_side_angstrom": 10.997, "positions_angstrom": {"B": [[3.436, 9.089, 4.282], [1.141, 1.597, 6.246], [10.348, 4.663, 0.144], [10.851, 5.523, 2.319], [7.057, 5.091, 10.195], [0.391, 0.869, 4.01], [6.986, 4.616, 5.594], [9.503, 9.822, 7.323], [10.491, 2.45, 10.378], [2.889, 7.228, 2.764], [5.873, 10.023, 1.468], [2.97, 7.96, 10.199]], "O": [[5.683, 10.397, 2.775], [6.341, 7.715, 8.403], [9.799, 5.527, 1.284], [9.838, 10.94, 8.009], [0.044, 5.212, 10.161], [3.624, 8.317, 3.141], [7.549, 1.526, 3.264], [7.252, 5.181, 0.542], [3.612, 5.533, 8.798], [3.315, 4.041, 2.5], [2.484, 1.358, 6.396], [6.326, 8.572, 5.083], [1.913, 7.13, 9.906], [1.796, 6.853, 3.434], [2.639, 10.934, 1.656], [0.446, 7.183, 5.693], [2.573, 4.424, 10.96], [1.463, 4.946, 7.677], [8.31, 9.754, 3.631], [4.946, 10.239, 0.508], [8.483, 10.796, 10.356], [3.732, 8.637, 5.534], [6.767, 0.402, 5.683], [10.664, 8.783, 3.752], [10.273, 9.433, 6.292], [10.425, 0.307, 3.208], [9.855, 4.403, 7.458], [1.495, 1.409, 3.417], [4.057, 1.603, 3.219], [0.813, 2.153, 10.372], [9.62, 9.477, 1.342], [5.819, 3.323, 2.443], [3.208, 6.503, 1.616], [7.373, 0.899, 8.238], [8.218, 4.123, 2.779], [3.014, 0.411, 10.113], [5.474, 10.02, 7.434], [8.358, 9.153, 7.7], [8.386, 8.199, 10.207], [10.622, 5.928, 3.535], [4.018, 2.336, 0.664], [8.899, 7.432, 5.251], [5.924, 5.579, 9.659], [2.65, 8.989, 0.009], [10.016, 3.38, 0.312], [3.086, 2.684, 8.688], [9.549, 1.971, 9.522], [4.707, 6.679, 7.122], [7.313, 4.658, 6.914], [2.994, 10.371, 4.198], [3.86, 3.656, 6.411], [6.71, 5.775, 4.918], [0.309, 0.934, 5.365], [6.923, 3.421, 4.944], [2.553, 5.846, 5.406], [0.485, 4.55, 5.291], [0.558, 2.554, 7.024], [8.73, 6.629, 8.134], [4.221, 7.802, 9.691], [7.045, 9.436, 1.107], [0.958, 4.95, 1.806], [7.801, 6.792, 2.556], [5.016, 1.543, 7.317], [8.04, 4.518, 9.431]], "Si": [[8.164, 5.417, 1.823], [8.777, 0.657, 9.02], [3.6, 2.261, 7.2], [0.299, 4.127, 6.821], [3.354, 10.395, 0.323], [2.547, 5.014, 1.484], [8.485, 5.044, 7.956], [10.324, 8.213, 5.242], [2.833, 0.555, 3.12], [7.927, 7.923, 8.657], [4.987, 6.625, 8.825], [8.396, 9.462, 0.249], [9.782, 9.849, 2.922], [4.32, 2.811, 2.172], [1.017, 6.038, 4.67], [7.121, 3.081, 3.362], [6.189, 0.46, 7.203]], "Ti": [[3.31, 5.306, 6.858], [5.242, 8.476, 6.518], [7.429, 7.305, 4.303], [6.974, 10.947, 3.956], [1.84, 5.407, 9.522], [2.679, 2.17, 10.351]]}}, "structure_relaxed_by_dft": {"cubic_cell_side_angstrom": 11.044, "positions_angstrom": {"B": [[3.478, 9.134, 4.339], [1.154, 1.601, 6.278], [10.394, 4.71, 0.141], [10.906, 5.538, 2.336], [7.073, 5.113, 10.219], [0.416, 0.853, 4.035], [7.023, 4.646, 5.578], [9.543, 9.842, 7.359], [10.522, 2.482, 10.408], [2.89, 7.263, 2.815], [5.895, 10.09, 1.481], [2.99, 8.007, 10.214]], "O": [[5.714, 10.434, 2.804], [6.376, 7.726, 8.434], [9.857, 5.555, 1.296], [9.868, 10.972, 8.036], [0.052, 5.269, 10.214], [3.634, 8.343, 3.205], [7.564, 1.557, 3.232], [7.328, 5.268, 0.507], [3.615, 5.57, 8.813], [3.315, 4.06, 2.499], [2.504, 1.375, 6.435], [6.381, 8.6, 5.125], [1.919, 7.199, 9.892], [1.795, 6.881, 3.485], [2.658, 10.956, 1.692], [0.437, 7.202, 5.723], [2.588, 4.513, 10.994], [1.485, 4.945, 7.718], [8.346, 9.844, 3.658], [4.963, 10.326, 0.525], [8.534, 10.826, 10.389], [3.789, 8.686, 5.594], [6.775, 0.43, 5.693], [10.675, 8.791, 3.771], [10.299, 9.45, 6.314], [10.507, 0.275, 3.228], [9.92, 4.412, 7.554], [1.524, 1.4, 3.445], [4.081, 1.615, 3.218], [0.808, 2.205, 10.422], [9.638, 9.512, 1.362], [5.822, 3.344, 2.404], [3.209, 6.542, 1.659], [7.417, 0.893, 8.262], [8.223, 4.161, 2.745], [2.983, 0.397, 10.174], [5.568, 10.038, 7.472], [8.411, 9.158, 7.754], [8.391, 8.229, 10.271], [10.668, 5.932, 3.557], [3.974, 2.346, 0.664], [8.924, 7.441, 5.273], [5.92, 5.6, 9.711], [2.704, 9.011, 0.025], [10.035, 3.428, 0.276], [3.105, 2.687, 8.734], [9.59, 1.965, 9.562], [4.756, 6.681, 7.141], [7.404, 4.685, 6.883], [3.048, 10.423, 4.241], [3.909, 3.663, 6.465], [6.712, 5.816, 4.919], [0.332, 0.927, 5.393], [6.93, 3.461, 4.908], [2.541, 5.805, 5.43], [0.442, 4.576, 5.344], [0.562, 2.561, 7.049], [8.755, 6.631, 8.21], [4.241, 7.842, 9.693], [7.069, 9.51, 1.109], [0.969, 4.975, 1.816], [7.878, 6.848, 2.563], [5.03, 1.513, 7.376], [8.011, 4.494, 9.431]], "Si": [[8.213, 5.474, 1.81], [8.818, 0.651, 9.056], [3.629, 2.262, 7.246], [0.301, 4.136, 6.876], [3.364, 10.44, 0.344], [2.556, 5.053, 1.491], [8.524, 5.047, 7.989], [10.352, 8.227, 5.266], [2.864, 0.549, 3.152], [7.963, 7.943, 8.713], [5.008, 6.646, 8.852], [8.423, 9.504, 0.255], [9.819, 9.886, 2.942], [4.315, 2.827, 2.165], [1.005, 6.045, 4.702], [7.127, 3.115, 3.327], [6.228, 0.457, 7.228]], "Ti": [[3.346, 5.319, 6.879], [5.305, 8.493, 6.559], [7.455, 7.33, 4.317], [7.006, 11.035, 3.96], [1.837, 5.462, 9.555], [2.662, 2.159, 10.385]]}}, "run_times": ["melt and quench on the learned potential PET-MAD-S 1.6 (with VASP's single points, to correct its pressure), 6 runs (96 to 101 atoms): 5,285 to 8,121 s each on 4 vCPUs (AMD EPYC).", "r²SCAN+rVV10 relaxation in VASP, 6 runs (96 to 101 atoms): 297 to 1,071 s each on 16 vCPUs (AMD EPYC, Intel Xeon).", "r²SCAN response to a field in VASP, 4 runs (96 to 101 atoms): 1,435 to 1,966 s each on 16 vCPUs (AMD EPYC).", "r²SCAN response to a field in VASP (again, by damped steps, as the Born charges had missed their sum rule), 3 runs (96 to 99 atoms): 1,664 to 2,841 s each on 16 vCPUs (AMD EPYC, Intel Xeon).", "r²SCAN+rVV10 force constants in VASP, 4 runs (96 to 101 atoms): 453 to 1,865 s each on 16 vCPUs (AMD EPYC, Intel Xeon).", "r²SCAN+rVV10 elastic constants in VASP, 6 runs (96 to 101 atoms): 713 to 1,434 s each on 16 vCPUs (AMD EPYC, Intel Xeon).", "HSE06 levels in VASP, 4 runs (96 to 101 atoms): 152 to 199 s each on 16 vCPUs (AMD EPYC, Intel Xeon).", "r²SCAN optical spectrum in VASP, 4 runs (96 to 101 atoms): 482 to 641 s each on 16 vCPUs (AMD EPYC)."]}